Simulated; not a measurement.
{"formula": "Nb4NiSi", "space_group": "P4/mcc", "property": "surface energy and work function", "of": {"face": "(0 0 1)", "termination": "half a plane of NiSi, with 4 Nb at 1.24 Å beneath it as cut"}, "method": {"name": "r²SCAN on a slab", "program": "dft", "known_error": "In our r²SCAN tests, work functions were 0.2 eV too low on average and up to 0.7 (37 faces of 16 crystals), and five elements' mean surface energies within 21% of measurement; compounds' are untested."}, "notes": ["The slab has no spin, so any moment that Ni would take up at the face is left out.", "The surface stress is rough: in our test on one face of a metal, it went from 0.8 to 1.9 N/m with the mesh and the thickness.", "The cut leaves half of one plane on each side, and a face that ends in a whole plane can have very different values.", "The slab is bare and stoichiometric. A learned potential (PET-OMat) chose its cut and starting positions, from which r²SCAN relaxed it. A reconstruction may have been missed, and no other thickness was tried.", "The remaining notes are on the crystal's structure and ground state.", "A real form can lie above another if it is made at high pressure or temperature. DFT can also misrank two forms, as r²SCAN puts rutile above anatase, and hcp Co above bcc."], "caution": "The crystal's structure or ground state is in some doubt; see the notes after the results.", "structure": {"cell": {"a": 6.219, "c": 4.947}, "sites": [["Nb", "8m", 0.1551, 0.3364, 0], ["Ni", "2a", 0, 0, 0.25], ["Si", "2c", 0.5, 0.5, 0.25]], "relaxed_in": "r²SCAN", "starting_structure": "a calculated one from the Materials Project", "slab": {"atoms": 72, "thickness_A": 14.8, "surface_cell": {"a": 6.22, "b": 12.44, "gamma": 90.0}}}, "values": {"surface_energy_J_per_m2": 2.67, "work_function_eV": 4.36, "tensile_surface_stress_averaged_over_directions_N_per_m": 2.1, "outer_atoms_move_out_from_slab_middle_A": {"Ni": -0.08, "Si": -0.11}}, "ground_state": {"method": "r²SCAN", "program": "dft", "energy_above_hull_meV_per_atom": 50, "magnetic_order": "none"}, "notes_on_the_results": {"notes": ["The cut breaks 31.0 Nb–Nb (2.94 to 3.20 Å), 10.3 Nb–Ni (2.61 Å), 10.3 Nb–Si (2.68 Å), 2.6 Ni–Ni (2.47 Å) and 2.6 Si–Si (2.47 Å) bonds per nm², for the two new faces together.", "Another cut of this face gives 2.68 J/m², as the mean of its two sides.", "The remaining notes are on the crystal's structure and ground state.", "The crystal lies 50 meV per atom above another structure of this formula, one from our own calculations in space group P4/nbm."]}, "run_times": {"this_property": ["The learned potential PET-OMat, first guess at the structure, which DFT may not use (12 atoms): 10 s on 4 vCPUs (AMD EPYC).", "The learned potential PET-OMat, screening and relaxations of candidate slabs, 4 runs (at most 112 atoms): from 36 s (1 face) to 3.9 min (13 faces) on 16 vCPUs (AMD EPYC), summing to 6.3 min.", "r²SCAN relaxation in a fixed cell, 5 runs (cell with vacuum): from 42 s (36 atoms, 36 k-points, 5 steps) to 4.0 min (72 atoms, 18 k-points, 6 steps) on 16 vCPUs (AMD EPYC), summing to 8.0 min.", "r²SCAN single point, 10 runs: from 14 s (12 atoms, 1,134 k-points) to 3.6 min (72 atoms, 45 k-points, cell with vacuum) on 16 vCPUs (AMD EPYC), summing to 9.4 min.", "Together these used 6.3 vCPU-hours.", "These runs were for 5 cuts of its faces together."]}}